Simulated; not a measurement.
{"formula": "BaCa3Au", "space_group": "Pm-3m", "property": "optical response and colour of a metal", "method": {"name": "r²SCAN", "program": "dft", "known_error": "In our tests on 21 metals, its reflectance near 633 nm missed the measured one by 4 percentage points in the median, but by 19 to 28 in copper, TiN and AuAl₂, and in an earlier test by 38 in VN."}, "notes": ["The spectrum is that of independent particles, without local fields or spin–orbit coupling. The free electrons' damping isn't calculated, but taken as 0.1 eV. The transitions between bands are smeared by 0.1 eV, and their lifetimes, which would smooth peaks and dips, are left out.", "r²SCAN puts the filled d bands of Au too high, so any transitions from them begin too low, in a true metal by some tenths of an eV.", "The remaining notes are on the crystal's structure and ground state.", "r²SCAN can give a metal moments that are too large, or that the real one lacks, and can choose the wrong order."], "caution": "Some of these results are doubtful; see the notes after them.", "values": {"unscreened_plasma_energy_of_free_electrons_eV": null, "reflectance_percent": null, "colour_CIELAB": null}, "structure": {"cell": {"a": 5.899}, "sites": [["Ba", "1a", 0, 0, 0], ["Ca", "3c", 0, 0.5, 0.5], ["Au", "1b", 0.5, 0.5, 0.5]], "relaxed_in": "r²SCAN", "starting_structure": "a calculated one from the Alexandria database"}, "ground_state": {"method": "r²SCAN", "program": "dft", "energy_above_hull_meV_per_atom": 26, "magnetic_order": "ferromagnetic"}, "notes_on_the_results": {"notes": ["The DFT code's run for the spectrum lost most of the crystal's weak moments, so these figures aren't those of its magnetic state. They aren't given as values.", "The free electrons' plasma energy is 2.72 eV. With the transitions between bands, the lowest plasmon lies at 4.08 eV, where the mean ε₁ rises through zero and ε₂, with the free electrons' part, is 1.1.", "The transitions between bands give a mean ε₂ of 51 at 0.5 eV, 26 at 1 eV, 11 at 2 eV, 4.1 at 3 eV and 2.3 at 5 eV. Up to 8 eV, it has local peaks of 3.7 at 5.4 eV and 1.5 at 7.5 eV. It is already over 1 at 0.3 eV, the lowest energy that is looked at, so no onset is given. It is over 1 at the plasmon, so no clear window, in which it would stay under 1, opens there.", "At 633 nm (1.96 eV) the mean ε is −3.4 + 11i, so that −ε₁/ε₂ is 0.32, and a flat surface reflects 51%, as a mean over polarisations.", "It reflects 54% at 450 nm, 60% at 550 nm and 51% at 650 nm, with a dip to 51% at 470 nm. In daylight that is a lightness L* of 81, with a* = −7 (red is positive and green negative) and b* = 4 (yellow is positive and blue negative), for a chroma of 8.", "An opaque piece absorbs 40% of sunlight (AM1.5G), and a free film 10 nm thick would pass 42% of daylight.", "A sphere of it in water, far smaller than the wavelength, has a cross-section for absorption, in μm² for each μm³, of 42 from 400 to 700 nm and 9.8 from 700 to 1350 nm, as means over photon energy. Between 0.5 and 5 eV its most prominent peak is at 3.52 eV, where it is 161 and ε is −2.6 + 1.8i. The sphere's plasmon needs ε₁ near −3.5 and a small ε₂.", "From 800 to 2500 nm the transitions between bands give a mean ε₂ of 25. Within that range their ε₂ is 51 at 0.5 eV, 30 at 0.75 eV, 26 at 1 eV, 15 at 1.25 eV and 11 at 1.5 eV.", "The remaining notes are on the crystal's structure and ground state.", "The moments vanish in a run with spin–orbit coupling, so the magnetic order that is given may exist only without it."]}, "run_times": {"this_property": ["r²SCAN single point with independent-particle optics (5 atoms, 500 k-points, 74 empty bands, k·p interpolation between the k-points, spin-polarised): 8.6 min on 4 vCPUs (AMD EPYC)."]}}